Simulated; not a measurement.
{"formula": "Sc2ZnP", "space_group": "Amm2", "property": "Bader charges", "method": {"name": "r²SCAN, with Bader's analysis of the density", "program": "our DFT code", "known_error": "In our tests on over 100 crystals, our DFT code's and VASP's mean charges of an element differed by 0.01 e in the median, and by about 0.3 e at most, in perchlorates, where our DFT code's match a calculation with all the electrons."}, "notes": ["Sites are numbered by element in the order of the structure's list, and are given only where an element's atoms differ by 0.05 e or more.", "A Bader charge is not an oxidation state: in a salt it's usually smaller, and in an alloy it also counts how the atoms share the space.", "Our own script averages the atoms' charges, and gives any maximum of the density on a bond between two like atoms of a non-metal or metalloid to those atoms.", "Electrons between the atoms, as in an electride, count as an atom's unless the density has a maximum there."], "values": {"mean_charges_e": {"Sc": 1.49, "Zn": -1.16, "P": -1.82}, "charges_of_unlike_sites_e": {"Sc1": 1.52, "Sc2": 1.46}, "mean_basin_volumes_Å3": {"Sc": 12.0, "Zn": 22.2, "P": 25.4}}, "structure": {"cell": {"a": 3.714, "b": 3.861, "c": 9.993}, "sites": [["Sc", "2a", 0, 0, 0], ["Sc", "2b", 0.5, 0, 0.2859], ["Zn", "2a", 0, 0, 0.7226], ["P", "2b", 0.5, 0, 0.5593]], "relaxed_in": "r²SCAN", "starting_structure": "a calculated one from the Alexandria database"}, "ground_state": {"method": "r²SCAN", "program": "our DFT code", "energy_above_hull_meV_per_atom": 97, "magnetic_order": "none"}, "run_times": {"this_property": ["Our DFT code, r²SCAN single point with Bader charges (4 atoms, 2,880 k-points): 67 s on 4 vCPUs (Intel Xeon)."]}}